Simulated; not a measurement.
{"property": "core-level binding energies and their shifts (XPS)", "surface": "bare cubic TaN(100), distorted", "species": "SiMe3(NHSiMe3) (hexamethyldisilazane), adsorbed whole. Its N is bonded to 1 Ta of the surface; 2 of its C are each bonded to 1 Ta of the surface; 1 of its H is bonded to 1 Ta of the surface.", "series": ["Core levels after adsorption of trimethylsilyl compounds, Me3SiX, on bare cubic TaN(100), distorted, changing the group X", "Core levels after adsorption of SiMe3(NHSiMe3) on the bare (100) faces of cubic nitrides and carbides, changing the compound"], "slab": "The slab was cut from the bulk crystal, with 3 atomic layers. The lowest is held at the bulk's places. The best arrangements from annealing with the learned potential PET-MAD-S were at most 0.01 eV lower in DFT. Here its cell has 48 Ta, 49 N, 2 Si, 6 C and 19 H in all, on 1.54 nm², which makes 0.65 of the added species per nm². Real cubic TaN has vacancies. This perfect, thin slab distorts, which lifts one top N in four and lowers the energy by about 0.17 eV for each top Ta. That pattern is this cell's, not a measured one, and an adsorbate can change it. The clean face is metastable, as a rearranged form of a slab of 64 atoms lies about 0.9 eV lower in r²SCAN+rVV10.", "definition": "A binding energy is the energy that takes one electron out of that atom's core shell, with the other electrons relaxed and the nuclei held, as in the main line of an X-ray photoelectron spectrum (XPS). It counts from the Fermi level. For a shift from a gas, the clean face's work function is added. A shift is this line less the other, so that a positive one is a higher binding energy. Its initial-state part is the change in the depth of the shell's Kohn–Sham level without a hole, and its final-state part is the rest, which is negative where the hole is better screened. Satellites, multiplets and vibrations are left out.", "method": "Plane-wave PAW DFT in VASP 6.6.1, in r²SCAN, RPBE and PBEsol, all on that one structure, with a cutoff of 450 eV, real-space projectors, Gaussian smearing of 0.15 eV, a Γ-centred 3×3 mesh, and the Coulomb kernel cut off across the vacuum. The PAW files are Ta_pv, N_GW, Si_GW, C and H. Each energy is the difference of two self-consistent total energies, with and without the hole (ΔSCF). The hole is spherical and has no spin, and the rest of the core is frozen. The runs have no spin. The electron goes to the Fermi level. Our own classical correction, for a charge and its mirror image with the calculated dipole, takes out the repulsion of the hole's periodic images. Charges are Bader's, from critic2, and count the hole's own. They're only a rough guide to a shift, since a hole makes its atom's basin swell, and the border between two atoms of one element moves easily. So a species' gain of Bader electrons overstates what the hole draws from the slab, most of all where its atom is bonded to the surface. A bond here is a distance within about 0.4 Å of the sum of two covalent radii.", "scale": "The calculation gives only differences, so each functional is made to match one measured line of each element, which no shift depends on: Si 2p3/2 at 107.1 eV in SiH4 gas (our estimate from the 107.3 eV that Ozaki et al., 2016 give for Si 2p, which we take for the doublet's centre); N 1s at 405.52 eV in NH3 gas (as given by Jana and Herbert, 2023); C 1s at 290.84 eV in CH4 gas (as given by Wang and Chong, 2025); Ta 4f7/2 at 21.6 eV from the Fermi level in tantalum (as given by the X-Ray Data Booklet).", "known_errors": "Our lab check was on faces of metals, clean and with atoms or small molecules. r²SCAN missed 19 measured shifts of the substrate's own top atoms by 0.07 eV on average, or 20% of their mean size (RPBE by 0.06 eV and PBEsol by 0.06 eV), and by 0.1 at most, and had the right sign in 15 of the 15 of 0.2 eV or more. It missed 34 binding energies by 0.20 eV on average, or 0.05% (RPBE by 0.26 eV and PBEsol by 0.27 eV), and by 0.7 at most. In a change of those from one species or surface to another it missed by 0.29 eV, or 23% of the changes' mean size. That met our own marks. It had no case like this one, with such a species on this sort of substrate, so these values' errors may be larger. The scale of Ta is set in a metallic crystal, and carries over to other materials less well. On such scales r²SCAN's binding energies of gases were off from measurements by -0.1 to +0.1 eV for Sn, -1.2 to -0.3 eV for Ti, -1.1 to -0.3 eV for Cr, +0.3 to +0.4 eV for Fe and +0.2 to +0.9 eV for Co (at most 0.3%), and no other element was tested. A distance between such a line and another element's has that error too, and shifts between like compounds should be surer. On the molecules by which we chose the PAW files, r²SCAN's shifts differed on average from those of all-electron PySCF, whose whole core relaxes, by 0.18 eV for Si (7%; 6 molecules; 0.11 eV in the final-state part alone), 0.04 eV for N (1%; 8 molecules; 0.02 eV in the final-state part alone), 0.05 eV for C (1%; 10 molecules; 0.03 eV in the final-state part alone) and 0.19 eV for Ta (6%; 3 molecules; 0.07 eV in the final-state part alone). In tests on Al, Cu or Ru, a line moved by 0.02 eV on average and 0.07 at most with the holes twice as far apart, at the same coverage (6 holes, in PBEsol); by 0.01 eV on average and 0.02 at most with a finer k-mesh (6 holes, in PBEsol); by 0.04 eV on average and 0.14 at most with a cutoff of 600 eV and exact projectors (6 holes, in r²SCAN). At the top of a tall species the holes' distance moved one by 0.11 eV. No thicker slab of a metal was tested. No shift of a surface species from a free molecule was checked against measurements, and such a one also has the error of the face's vacuum level. The lines are for this coverage, and include the field of the species in the other cells. In three PBEsol tests outside metals, a quarter of the coverage moved a line by 0.14 to 0.37 eV, or 14 to 27% of the species' change to the vacuum level. A line also depends on its structure: bonds 0.02 Å shorter moved one molecule's Hf 4f by 0.22 eV.", "substrate": {"about": "Its own lines are of a hole in a supercell of 128 atoms of the bulk crystal, at the slab's calculated lattice. The scales' crystals have lattices of their own, so even a pure metal's line can differ a little from the one that sets its scale.", "doubt": "Ta's levels in the clean slab's middle lie 0.8 eV higher than the bulk's, from the Fermi level in r²SCAN. So the slab is probably too thin, or too distorted, and its lines and shifts may be off by as much.", "binding_energy_eV": {"Ta 4f7/2": {"r²SCAN": 24.02, "RPBE": 23.92, "PBEsol": 23.89}, "N 1s": {"r²SCAN": 398.42, "RPBE": 398.45, "PBEsol": 398.64}}, "clean_face's_work_function_eV": {"r²SCAN": 3.28, "RPBE": 3.18, "PBEsol": 3.49}, "work_function_with_the_species_in_r²SCAN_eV": 2.41}, "lines": [{"line": "Si 2p3/2", "atom": "Si1", "which_is": "Si in SiMe3(NHSiMe3), bonded to N and 3 C", "atoms_like_it_with_itself": 2, "bond_lengths_ang": {"N": [1.8], "C": [1.86, 1.87, 1.87]}, "height_over_the_clean_face's_outermost_heavy_atom_ang": 2.9, "doubt": "With a hole in every cell the work function is under 2 eV, so the species probably draws too many electrons. In one such test, putting the holes twice as far apart cut those by 30%, and the line by 0.11 eV.", "binding_energy_eV": {"r²SCAN": 102.52, "RPBE": 102.41, "PBEsol": 102.29}, "shifts": [{"from": "free SiMe3(NHSiMe3)'s Si bonded to N and 3 C", "eV": {"r²SCAN": -0.09, "RPBE": -0.22, "PBEsol": -0.11}, "initial-state_part_in_r²SCAN_eV": 1.59, "final-state_part_in_r²SCAN_eV": -1.68}], "in_r²SCAN": {"bader_charge_without_and_with_the_hole_e": [2.85, 2.04], "species'_gain_of_bader_electrons_with_the_hole": 0.45, "correction_for_the_hole's_images_already_included_eV": -0.06}}, {"line": "N 1s", "atom": "N2", "which_is": "N in SiMe3(NHSiMe3), bonded to H and 2 Si, and to Ta of the surface", "atoms_like_it_with_itself": 1, "bond_lengths_ang": {"H": [1.03], "Si": [1.8, 1.8], "surface Ta": [2.5]}, "height_over_the_clean_face's_outermost_heavy_atom_ang": 1.9, "doubt": "With a hole in every cell the work function is under 2 eV, so the species probably draws too many electrons. In one such test, putting the holes twice as far apart cut those by 30%, and the line by 0.11 eV.", "binding_energy_eV": {"r²SCAN": 399.79, "RPBE": 399.71, "PBEsol": 399.7}, "shifts": [{"from": "the substrate's own line", "eV": {"r²SCAN": 1.37, "RPBE": 1.26, "PBEsol": 1.07}, "initial-state_part_in_r²SCAN_eV": -0.07, "final-state_part_in_r²SCAN_eV": 1.44}, {"from": "free SiMe3(NHSiMe3)'s N bonded to H and 2 Si", "eV": {"r²SCAN": -0.04, "RPBE": -0.14, "PBEsol": 0.0}, "initial-state_part_in_r²SCAN_eV": 2.19, "final-state_part_in_r²SCAN_eV": -2.23}], "in_r²SCAN": {"bader_charge_without_and_with_the_hole_e": [-1.94, -1.62], "species'_gain_of_bader_electrons_with_the_hole": 0.52, "correction_for_the_hole's_images_already_included_eV": -0.02}}, {"line": "C 1s", "atom": "C3", "which_is": "C in SiMe3(NHSiMe3), bonded to 3 H and Si, and to Ta of the surface", "atoms_like_it_with_itself": 2, "bond_lengths_ang": {"H": [1.09, 1.1, 1.1], "Si": [1.87], "surface Ta": [2.75]}, "height_over_the_clean_face's_outermost_heavy_atom_ang": 2.0, "doubt": "With a hole in every cell the work function is under 2 eV, so the species probably draws too many electrons. In one such test, putting the holes twice as far apart cut those by 30%, and the line by 0.11 eV.", "binding_energy_eV": {"r²SCAN": 285.45, "RPBE": 285.38, "PBEsol": 285.3}, "shifts": [{"from": "free SiMe3(NHSiMe3)'s C bonded to 3 H and Si", "eV": {"r²SCAN": -0.86, "RPBE": -0.99, "PBEsol": -0.85}, "initial-state_part_in_r²SCAN_eV": 1.35, "final-state_part_in_r²SCAN_eV": -2.21}], "in_r²SCAN": {"bader_charge_without_and_with_the_hole_e": [-0.76, -1.5], "species'_gain_of_bader_electrons_with_the_hole": 0.4, "range_of_the_like_atoms'_initial-state_shifts_from_this_one_eV": [0.0, 0.15], "correction_for_the_hole's_images_already_included_eV": -0.02}}, {"line": "C 1s", "atom": "C4", "which_is": "C in SiMe3(NHSiMe3), bonded to 3 H and Si", "atoms_like_it_with_itself": 4, "bond_lengths_ang": {"H": [1.09, 1.09, 1.09], "Si": [1.87]}, "height_over_the_clean_face's_outermost_heavy_atom_ang": 3.6, "doubt": "With a hole in every cell the work function is under 2 eV, so the species probably draws too many electrons. In one such test, putting the holes twice as far apart cut those by 30%, and the line by 0.11 eV.", "binding_energy_eV": {"r²SCAN": 285.93, "RPBE": 285.81, "PBEsol": 285.75}, "shifts": [{"from": "free SiMe3(NHSiMe3)'s C bonded to 3 H and Si", "eV": {"r²SCAN": -0.38, "RPBE": -0.57, "PBEsol": -0.4}, "initial-state_part_in_r²SCAN_eV": 1.22, "final-state_part_in_r²SCAN_eV": -1.6}], "in_r²SCAN": {"bader_charge_without_and_with_the_hole_e": [-0.69, -1.45], "species'_gain_of_bader_electrons_with_the_hole": 0.59, "range_of_the_like_atoms'_initial-state_shifts_from_this_one_eV": [-0.05, 0.06], "correction_for_the_hole's_images_already_included_eV": -0.02}}, {"line": "Ta 4f7/2", "atom": "Ta5", "which_is": "surface Ta bonded to 5 N and H, and to C of the species", "atoms_like_it_with_itself": 1, "bond_lengths_ang": {"N": [2.16, 2.21, 2.21, 2.26, 2.31], "H": [2.3], "species C": [2.68]}, "height_over_the_clean_face's_outermost_heavy_atom_ang": -0.7, "binding_energy_eV": {"r²SCAN": 23.85, "RPBE": 23.73, "PBEsol": 23.71}, "shifts": [{"from": "the substrate's own line", "eV": {"r²SCAN": -0.17, "RPBE": -0.18, "PBEsol": -0.18}, "initial-state_part_in_r²SCAN_eV": -0.26, "final-state_part_in_r²SCAN_eV": 0.09}], "in_r²SCAN": {"bader_charge_without_and_with_the_hole_e": [1.76, 1.28], "correction_for_the_hole's_images_already_included_eV": 0.0}}, {"line": "Ta 4f7/2", "atom": "Ta6", "which_is": "surface Ta bonded to 5 N, and to C of the species", "atoms_like_it_with_itself": 1, "bond_lengths_ang": {"N": [2.16, 2.21, 2.21, 2.29, 2.29], "species C": [2.75]}, "height_over_the_clean_face's_outermost_heavy_atom_ang": -0.7, "binding_energy_eV": {"r²SCAN": 23.9, "RPBE": 23.78, "PBEsol": 23.77}, "shifts": [{"from": "the substrate's own line", "eV": {"r²SCAN": -0.12, "RPBE": -0.13, "PBEsol": -0.13}, "initial-state_part_in_r²SCAN_eV": -0.23, "final-state_part_in_r²SCAN_eV": 0.11}], "in_r²SCAN": {"bader_charge_without_and_with_the_hole_e": [1.76, 1.27], "correction_for_the_hole's_images_already_included_eV": 0.0}}, {"line": "Ta 4f7/2", "atom": "Ta7", "which_is": "surface Ta bonded to 5 N, and to N of the species", "atoms_like_it_with_itself": 1, "bond_lengths_ang": {"N": [2.17, 2.18, 2.23, 2.24, 2.34], "species N": [2.5]}, "height_over_the_clean_face's_outermost_heavy_atom_ang": -0.6, "binding_energy_eV": {"r²SCAN": 24.05, "RPBE": 23.9, "PBEsol": 23.88}, "shifts": [{"from": "the substrate's own line", "eV": {"r²SCAN": 0.02, "RPBE": -0.01, "PBEsol": -0.01}, "initial-state_part_in_r²SCAN_eV": -0.03, "final-state_part_in_r²SCAN_eV": 0.05}], "in_r²SCAN": {"bader_charge_without_and_with_the_hole_e": [1.9, 1.4], "correction_for_the_hole's_images_already_included_eV": 0.0}}], "agreement_of_the_functionals": {"shifts_whose_sign_they_agree_on": 5, "shifts_whose_sign_they_disagree_on": 0, "other_shifts_within_0.1_eV_of_zero_in_one_or_more": 3, "their_mean_span": "0.12 eV, or 31% of the shifts' mean size"}, "clean_face's_top_atoms'_binding_energies_in_r²SCAN_eV": ["N bonded to 5 Ta, 0.0 Å deep: 397.65", "Ta bonded to 5 N, 0.7 Å deep: 23.85", "N bonded to 5 Ta, 0.6 Å deep: 397.33"], "structure": {"about": "In Å, with z along the outward normal. The atoms with lines are numbered, and the rest of the species and the slab's nearest atoms follow.", "cell_ang": [[12.409, 0.0, 0.0], [0.0, 12.409, 0.0], [0.0, 0.0, 21.0]], "atoms": ["Si1 0.00 0.00 0.00", "N2 1.50 0.14 -0.99", "C3 4.46 0.24 -0.84", "C4 -0.10 -1.70 0.77", "Ta5 -1.51 0.24 -3.58", "Ta6 4.74 0.11 -3.58", "Ta7 1.47 0.06 -3.48", "C 0.00 1.41 1.23", "H -0.02 2.36 0.68", "H -0.92 1.38 1.83", "H 0.84 1.43 1.91", "C -1.62 0.18 -0.90", "H -1.69 1.13 -1.46", "H -2.43 0.26 -0.17", "H -1.88 -0.71 -1.50", "H 0.71 -1.98 1.43", "H -0.18 -2.46 -0.01", "H -1.03 -1.74 1.35", "Si 2.93 -0.57 -0.15", "C 2.99 -0.13 1.68", "C 2.92 -2.44 -0.29", "H 5.13 -0.49 -1.31", "H 5.07 0.73 -0.08", "H 4.16 1.06 -1.53", "H 3.08 0.95 1.83", "H 2.16 -0.49 2.28", "H 3.91 -0.59 2.07", "H 3.82 -2.80 -0.80", "H 2.06 -2.81 -0.86", "H 2.88 -2.91 0.69", "H 1.68 1.15 -1.07", "N 4.68 -0.06 -5.72", "N -1.47 -0.06 -5.72", "N -0.06 -1.47 -3.25", "N 0.08 1.72 -3.17", "N 6.20 -1.44 -2.99", "N 6.24 1.70 -3.26", "N -3.14 1.72 -3.44", "N 1.52 0.32 -5.70", "N 3.09 -1.47 -3.38", "N 3.12 1.72 -3.44", "N -3.10 -1.44 -3.44", "Ta -0.12 1.67 -5.51", "Ta 1.44 -3.08 -3.57", "Ta 0.18 -1.44 -5.55", "Ta 6.05 1.70 -5.58", "Ta -2.97 1.61 -5.64", "Ta 7.64 0.03 -3.56", "Ta 3.28 1.63 -5.61", "Ta 2.92 -1.37 -5.60", "Ta 4.77 -2.93 -3.59", "Ta -1.46 3.19 -3.58", "Ta 6.32 -1.43 -5.55", "Ta -3.22 -1.36 -5.66", "Ta 4.79 3.35 -3.56"]}, "run_times": ["the ground state of a slab in VASP, in PBEsol and then RPBE and then r²SCAN (124 atoms): 2,787 s on 16 vCPUs (AMD EPYC).", "a core hole of a slab in VASP, in PBEsol and then RPBE and then r²SCAN, 7 runs (124 atoms): 2,381 to 3,835 s each on 16 vCPUs (AMD EPYC, Intel Xeon)."]}